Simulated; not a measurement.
{"formula": "CsRb2Ga9", "space_group": "I-4m2", "property": "refractive index and optical absorption", "method": {"name": "r²SCAN by independent particles, moved to HSE06's gap, without excitons, local fields, phonons or spin–orbit coupling", "program": "dft", "known_error": "In our tests on 54 crystals with direct gaps over 1.2 eV, it missed the refractive index measured below the gap by 3% on average, while Abbe numbers were about a quarter too high, and absorption near the edge was often only half the measured."}, "notes": ["Coordinates of k are in the reciprocal axes of the conventional cell."], "caution": "The crystal's structure or ground state is in some doubt; see the notes after the results.", "values": {"refractive_index_at_long_wavelengths": 5.02, "electronic_permittivity": 25.3, "refractive_index_at_589_nm": 4.76, "refractive_index_at_589_nm_by_polarisation": {"across c": 4.23, "along c": 5.69}, "birefringence_at_long_wavelengths": 0.518, "birefringence_at_589_nm": 1.458, "abbe_number": null, "onset_of_direct_absorption_at_1_per_μm_eV": 0.73, "onset_above_band_gap_eV": 0.26, "onset_of_direct_absorption_at_10_per_μm_eV": 0.85, "direct_absorption_at_589_nm_per_μm": 56, "efficiency_of_an_ideal_solar_cell_0.5_μm_thick_by_direct_absorption_percent": 11.9}, "structure": {"cell": {"a": 6.306, "c": 15.162}, "sites": [["Cs", "2a", 0, 0, 0], ["Rb", "4f", 0, 0.5, 0.1281], ["Ga", "2b", 0, 0, 0.5], ["Ga", "8i", 0.2074, 0, 0.2246], ["Ga", "8i", 0.3061, 0, 0.3898]], "relaxed_in": "r²SCAN", "starting_structure": "a calculated one from the Open Quantum Materials Database"}, "ground_state": {"method": "r²SCAN", "program": "dft", "energy_above_hull_meV_per_atom": 4, "magnetic_order": "none"}, "notes_on_the_results": {"notes": ["Every transition is moved up by 0.15 eV, which makes the least direct gap 0.71 eV, as in HSE06. The band gap in HSE06 is 0.48 eV, and without phonons nothing is absorbed between the two.", "The transition across r²SCAN's least direct gap, at a point near k = (0.41, 0.41, 0), is weak: its Kane energy 2|p|²/m is 0.51 eV, as a mean over polarisations (0.76 across c and 0.00 along c). The first transition at that point whose mean Kane energy is 1 eV or more lies 0.50 eV higher.", "The polarisations' onsets lie close together: their spread, from where one reaches 1 per μm to where all do, is 0.07 eV.", "Up to 8 eV, the mean ε₂, smoothed by 0.1 eV, has peaks of 26 at 1.4 eV and 30 at 2.5 eV.", "Light of 589 nm lies above the direct gap, so the index there is the real part of a complex one, which we haven't tested and which can change fast with the wavelength. The mean index doesn't rise from 656 nm to 486, where it is 4.87 and 4.30, so it has no Abbe number.", "Sunlight (AM1.5G) offers 66.8 mA/cm² above the band gap of 0.48 eV, of which a film 500 nm thick on a mirror, with no reflection at its front, absorbs 58.9 by direct transitions. With only the radiative loss of a perfect absorber with that gap, a film's efficiency would be 11.9%.", "The onsets share the error of HSE06's gap. In our tests on 27 semiconductors to which it gave under 1 eV, HSE06 missed the measured gap by 0.2 eV on average.", "The remaining notes are on the crystal's structure and ground state.", "In r²SCAN, a gap as narrow as this crystal's is often half the real one, or less."]}, "run_times": {"this_property": ["HSE06 single point with band energies (12 atoms, 75 k-points, bands at 10 k-points): 26 s on 16 vCPUs (AMD EPYC).", "r²SCAN single point with independent-particle optics (12 atoms, 147 k-points, 128 bands, k·p interpolation between the k-points): 1.8 min on 4 vCPUs (Intel Xeon).", "r²SCAN single point with independent-particle optics (12 atoms, 147 k-points, 1 k-point for the optics, 19 empty bands): 58 s on 4 vCPUs (Intel Xeon).", "Together these used 18 vCPU-minutes."]}}